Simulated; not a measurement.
{"formula": "Fr2NaAlF6", "space_group": "R-3m", "property": "refractive index and optical absorption", "method": {"name": "r²SCAN by independent particles, moved to HSE06's gap, without excitons, local fields, phonons or spin–orbit coupling", "program": "dft", "known_error": "In our tests on 54 crystals with direct gaps over 1.2 eV, it missed the refractive index measured below the gap by 3% on average, while Abbe numbers were about a quarter too high, and absorption near the edge was often only half the measured."}, "notes": ["The onsets rest on HSE06's gap, which is too narrow in such halides, and leave out excitons, which lower a real edge and so take back part of that error. In our tests on five, that gap lay from 1.5 eV under the measured edge of absorption to 0.3 above it.", "The remaining notes are on the crystal's structure and ground state.", "Nearly all the compounds of Fr from which the hull is built are copies of like elements' compounds, so a missing competing phase is likelier than usual.", "The gap of a halide in r²SCAN is typically 25 to 35% too narrow, by our tests.", "With spin–orbit coupling a gap in r²SCAN is usually too narrow, so it needn't be nearer the real one than the gap without."], "caution": "Some of these results are doubtful; see the notes after them.", "values": {"refractive_index_at_long_wavelengths": 1.52, "electronic_permittivity": 2.31, "refractive_index_at_589_nm": 1.53, "birefringence_at_long_wavelengths": 0.002, "birefringence_at_589_nm": 0.002, "abbe_number": 92, "onset_of_direct_absorption_at_1_per_μm_eV": 8.55, "onset_above_band_gap_eV": 0.15, "onset_of_direct_absorption_at_10_per_μm_eV": 9.38, "direct_absorption_at_589_nm_per_μm": 0, "efficiency_of_an_ideal_solar_cell_0.5_μm_thick_by_direct_absorption_percent": 0.0}, "structure": {"cell": {"a": 6.284, "c": 30.042}, "sites": [["Fr", "6c", 0, 0, 0.1282], ["Fr", "6c", 0, 0, 0.2808], ["Na", "6c", 0, 0, 0.4021], ["Al", "3a", 0, 0, 0], ["Al", "3b", 0, 0, 0.5], ["F", "18h", 0.1338, 0.8662, 0.4637], ["F", "18h", 0.1392, 0.8608, 0.0346]], "relaxed_in": "r²SCAN", "starting_structure": "a guess, made by putting other elements into another crystal's structure, with its cell estimated from like compounds, by learned potentials and a fit to DFT's volumes"}, "ground_state": {"method": "r²SCAN", "program": "dft", "energy_above_hull_meV_per_atom": 0, "magnetic_order": "none"}, "notes_on_the_results": {"notes": ["Every transition is moved up by 1.10 eV, which makes the least direct gap 8.49 eV, as in HSE06. The band gap in HSE06 is 8.40 eV, and without phonons nothing is absorbed between the two.", "The transition across r²SCAN's least direct gap, at Γ, is allowed: its Kane energy 2|p|²/m is 3.93 eV, as a mean over polarisations (5.9 across c and 0.00 along c). That is summed over the 5 transitions within about 0.03 eV of the lowest.", "Some polarisation reaches 1 per μm at 8.53 eV, and at 8.68 eV all of them do, a spread of 0.15 eV. By axis, it is first reached at 8.53 eV across c and 8.68 eV along c.", "Spin–orbit coupling, which is left out, narrows the least direct gap by 0.60 eV, and may move the onsets by as much."]}, "run_times": {"this_property": ["HSE06 single point with band energies (20 atoms, 25 k-points, bands at 4 k-points): 23 s on 32 vCPUs (Intel Xeon).", "r²SCAN single point with independent-particle optics, 2 runs (20 atoms, 49 k-points): 33 s (1 k-point for the optics, 51 empty bands) and 7.7 min (79 empty bands, k·p interpolation between the k-points) on 4 vCPUs (Intel Xeon).", "Together these used 45 vCPU-minutes."]}}